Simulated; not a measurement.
{"formula": "RbMgZnCl5", "space_group": "C2/c", "property": "refractive index and optical absorption", "method": {"name": "r²SCAN+rVV10 by independent particles, moved to HSE06's gap, without excitons, local fields, phonons or spin–orbit coupling", "program": "dft", "known_error": "In our tests on 54 crystals with direct gaps over 1.2 eV, it missed the refractive index measured below the gap by 3% on average, while Abbe numbers were about a quarter too high, and absorption near the edge was often only half the measured."}, "notes": ["The onsets rest on HSE06's gap, which is too narrow in such halides, and leave out excitons, which lower a real edge and so take back part of that error. In our tests on five, that gap lay from 1.5 eV under the measured edge of absorption to 0.3 above it.", "The remaining notes are on the crystal's structure and ground state.", "The gap of a halide in r²SCAN+rVV10 is typically 25 to 35% too narrow, by our tests."], "values": {"refractive_index_at_long_wavelengths": 1.68, "electronic_permittivity": 2.81, "refractive_index_at_589_nm": 1.7, "refractive_index_at_589_nm_by_polarisation": {"at 11° from a": 1.69, "along b": 1.7, "at 33° from c": 1.71}, "birefringence_at_long_wavelengths": 0.02, "birefringence_at_589_nm": 0.022, "abbe_number": 47, "onset_of_direct_absorption_at_1_per_μm_eV": 6.04, "onset_above_band_gap_eV": 0.07, "onset_of_direct_absorption_at_10_per_μm_eV": 6.65, "direct_absorption_at_589_nm_per_μm": 0, "efficiency_of_an_ideal_solar_cell_0.5_μm_thick_by_direct_absorption_percent": 0.0}, "structure": {"cell": {"a": 8.598, "b": 11.468, "c": 9.04, "beta": 111.7}, "sites": [["Rb", "4e", 0, 0.3462, 0.25], ["Mg", "4a", 0, 0, 0], ["Zn", "4e", 0, 0.6895, 0.25], ["Cl", "4e", 0, 0.0679, 0.25], ["Cl", "8f", 0.1097, 0.2008, 0.6047], ["Cl", "8f", 0.1929, 0.423, 0.9388]], "relaxed_in": "r²SCAN+rVV10", "starting_structure": "a calculated one from the Alexandria database"}, "ground_state": {"method": "r²SCAN+rVV10", "program": "dft", "energy_above_hull_meV_per_atom": 17, "magnetic_order": "none"}, "notes_on_the_results": {"notes": ["Every transition is moved up by 0.82 eV, which makes the least direct gap 5.99 eV, as in HSE06. That is also its band gap, to within 0.02 eV.", "The transition across r²SCAN+rVV10's least direct gap, at Γ, is allowed: its Kane energy 2|p|²/m is 2.75 eV, as a mean over polarisations. That is summed over the 2 transitions within about 0.03 eV of the lowest. Another strong transition lies only 0.13 eV higher, and isn't counted.", "Some polarisation reaches 1 per μm at 5.99 eV, and at 6.14 eV all of them do, a spread of 0.14 eV. The first polarisation lies at 39° from a and the last at 19° from c, 88° apart.", "Up to 13 eV, the mean ε₂, smoothed by 0.1 eV, has peaks of 2.1 at 7.4 eV and 4.5 at 11.0 eV."]}, "run_times": {"this_property": ["HSE06 single point with band energies (16 atoms, 18 k-points, bands at 5 k-points): 13 s on 16 vCPUs (AMD EPYC).", "r²SCAN+rVV10 single point with independent-particle optics (16 atoms, 45 k-points, 141 bands, k·p interpolation between the k-points): 40 s on 4 vCPUs (AMD EPYC).", "r²SCAN+rVV10 single point with independent-particle optics (16 atoms, 45 k-points, 1 k-point for the optics, 43 empty bands): 52 s on 4 vCPUs (Intel Xeon).", "Together these used 9.6 vCPU-minutes."]}}